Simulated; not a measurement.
{"formula": "Ba6PdAu2", "space_group": "P2_1/c", "property": "electric field gradients and quadrupole couplings", "method": {"name": "r²SCAN", "program": "our DFT code", "known_error": "In our tests on 74 crystals, 83 quadrupole couplings of various elements lay typically 10% from the measured ones, and within 25% four times in five, though small ones can be far off."}, "notes": ["The gradients are for atoms at rest. Vzz is the tensor's principal value of largest size. A coupling is the size of eQVzz/h, for the isotope's tabulated quadrupole moment Q (Stone, IAEA, INDC(NDS)-0833, 2021). A site's number counts its element's sites in the structure's order. The gradients are calculated with harder PAW data than usual, which can change the gradients at elements other than Au by about a tenth.", "Spin–orbit coupling is left out, which can move the gradients at and beside Au. In our tests it moved some heavy elements' by next to nothing, and Bi's in Bi₂Se₃ by over half.", "The gradient at Pd is what is left of large parts that cancel. In our repeats of gradients over 0.3 × 10²¹ V/m² that passed our other checks, our DFT code's and VASP's sizes differed by over a quarter at 3 of 36 sites of Pd and 12 of 55 of Pt."], "caution": "Some of these results are doubtful; see the notes after them.", "structure": {"cell": {"a": 7.949, "b": 8.447, "c": 13.628, "beta": 118.82}, "sites": [["Ba", "4e", 0.0666, 0.0669, 0.2383], ["Ba", "4e", 0.2645, 0.6876, 0.0901], ["Ba", "4e", 0.3781, 0.1815, 0.063], ["Pd", "2a", 0, 0, 0], ["Au", "4e", 0.3305, 0.1079, 0.7827]], "relaxed_in": "r²SCAN", "starting_structure": "a calculated one from the Open Quantum Materials Database"}, "values": {"sites": {"Ba1": {"Vzz_1e21_V_per_m2": -5.44, "asymmetry": 0.77, "isotope": "137Ba", "quadrupole_coupling_size_MHz": 31.0, "highest_NQR_line_MHz": 17.0}, "Ba2": {"Vzz_1e21_V_per_m2": 5.46, "asymmetry": 0.68, "isotope": "137Ba", "quadrupole_coupling_size_MHz": 31.2, "highest_NQR_line_MHz": 16.7}, "Ba3": {"Vzz_1e21_V_per_m2": 3.59, "asymmetry": 0.49, "isotope": "137Ba", "quadrupole_coupling_size_MHz": 20.5, "highest_NQR_line_MHz": 10.6}, "Pd": {"Vzz_1e21_V_per_m2": -3.29, "asymmetry": 0.6, "isotope": "105Pd", "quadrupole_coupling_size_MHz": 52.5, "highest_NQR_line_MHz": 14.8}}}, "ground_state": {"method": "r²SCAN", "program": "our DFT code", "energy_above_hull_meV_per_atom": 16, "magnetic_order": "none"}, "notes_on_the_results": {"notes": ["Among the atoms of Au, Vzz lies along 2 different directions.", "By Löwdin's projections, Au's d orbitals hold 9.71 electrons, and dxy + dx²−y² − (dxz + dyz)/2 − dz² is −0.02, with z along the axis of Vzz. These counts move charge from anions to cations, so they compare only between sites with like neighbours, and to about 0.03 electron. A positive imbalance makes Vzz more positive, but uneven p orbitals, which aren't counted, often outweigh it.", "At Ba1, Ba2, Ba3 and Pd, a coarser mesh of k-points may change the gradient by up to a quarter, or by 0.04 × 10²¹ V/m² where it is small.", "The remaining notes are on the crystal's structure and ground state.", "The crystal lies 16 meV per atom above another structure of this formula, one from Alexandria in space group Pnnm."]}, "run_times": {"this_property": ["Our DFT code, r²SCAN single point with electric field gradients, 2 runs (18 atoms, 800 eV cutoff): 94 s (120 k-points) and 3.4 min (252 k-points) on 16 vCPUs (AMD EPYC).", "Our DFT code, r²SCAN single point (18 atoms, 120 k-points): 52 s on 16 vCPUs (AMD EPYC).", "Together these used 94 vCPU-minutes."]}}